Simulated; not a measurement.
{"formula": "ScMg3Ag2", "space_group": "Pmc2_1", "property": "relaxed structure and formation energy", "method": {"name": "r²SCAN", "program": "dft", "known_error": "On alloys and other crystals with few anions or none in our tests, it missed measured formation enthalpies by 0.05 eV per atom and volumes by 1.5% on average. Its competing phases and elements may have used any of our builds. Put on one zero, their energies agreed within 0.13 meV per atom in nine of ten, but about one magnetic run in fifty ended in another state."}, "notes": ["A learned potential took the relaxation's first steps, and DFT finished it. No distortion of lower symmetry was looked for, except any that an order of spins or orbitals brings, so the crystal may be unstable against one.", "The hull is built from a list of measured and predicted phases of these elements, in the same method. Most of those were relaxed by a learned potential and then loosely by DFT, which in a few left the potential's cell as it was.", "In our tests the cohesive energies of 22 transition metals missed by 0.4 eV per atom on average, and a compound carries its elements' errors in proportion.", "The states at the Fermi level are averaged over about 0.1 eV.", "A label such as Mg1 counts that element's sites, in the structure's order.", "The formation energy is relative to hcp Sc (ferromagnetic in r²SCAN, unlike the real metal; the moments lower that metal by about 40 meV per Sc atom), hcp Mg and fcc Ag.", "Our list of phases has no other structure of this formula, so none was compared."], "structure": {"cell": {"a": 4.574, "b": 8.532, "c": 6.216}, "sites": [["Sc", "2a", 0, 0.0496, 0], ["Mg", "2a", 0, 0.3096, 0.3716], ["Mg", "2b", 0.5, 0.1985, 0.7002], ["Mg", "2b", 0.5, 0.4402, 0.0804], ["Ag", "2a", 0, 0.3694, 0.8126], ["Ag", "2b", 0.5, 0.1229, 0.267]], "relaxed_in": "r²SCAN", "before_relaxation": {"source": "a calculated one from the Alexandria database", "space_group": "Pmc2_1", "cell": {"a": 4.517, "b": 8.644, "c": 6.341}, "sites": [["Sc", "2a", 0, 0.048, 0], ["Mg", "2a", 0, 0.3093, 0.3718], ["Mg", "2b", 0.5, 0.1959, 0.7015], ["Mg", "2b", 0.5, 0.4425, 0.0797], ["Ag", "2a", 0, 0.3709, 0.8106], ["Ag", "2b", 0.5, 0.1252, 0.2674]]}}, "values": {"formation_energy_eV_per_atom": -0.16, "energy_above_hull_meV_per_atom": 24, "cohesive_energy_eV_per_atom": 2.64, "band_gap_eV": 0.0, "states_at_fermi_level_per_eV_per_atom": 0.53, "unenhanced_sommerfeld_coefficient_mJ_per_K2_per_mol_of_atoms": 1.24, "density_g_per_cm3": 4.57, "volume_Å3_per_atom": 20.22, "magnetic_order": "none", "dimensions_of_bonding": 3, "is_polar": true, "nearest_neighbours_Å": {"Mg–Ag": 2.76, "Sc–Ag": 2.89}, "neighbours": {"Sc": "5 Ag (2 at 2.89, 1 at 2.97 and 2 at 3.08 Å), 6 Mg at 3.17 to 3.36 Å and 2 Sc at 3.22 Å", "Mg1": "5 Ag (4 at 2.76 to 2.86 and 1 at 3.51 Å), 6 Mg (2 at 3.12, 2 at 3.21 and 2 at 3.39 Å) and 2 Sc at 3.17 and 3.20 Å", "Mg2": "5 Ag (2 at 2.77, 2 at 2.80 and 1 at 3.58 Å), 4 Mg (1 at 3.14, 1 at 3.17 and 2 at 3.21 Å) and 4 Sc (2 at 3.21 and 2 at 3.36 Å)", "Mg3": "5 Ag (2 at 2.89, 1 at 2.94 and 2 at 3.15 Å) and 8 Mg at 3.12 to 3.39 Å", "Ag1": "9 Mg at 2.76 to 3.51 Å and 1 Sc at 2.97 Å", "Ag2": "6 Mg (5 at 2.77 to 2.94 and 1 at 3.58 Å) and 4 Sc (2 at 2.89 and 2 at 3.08 Å)"}, "shortest_distances_of_other_pairs_Å": {"Ag–Ag": 3.75}, "lowest_mixture_of_other_formulas": [{"formula": "ScMgAg2", "space_group": "Fm-3m", "share_of_atoms": 0.468, "formation_energy_eV_per_atom": -0.263, "structure_is_from": "the Materials Project"}, {"formula": "ScMg4Ag", "space_group": "Cmmm", "share_of_atoms": 0.298, "formation_energy_eV_per_atom": -0.112, "structure_is_by_analogy": true}, {"formula": "Mg26Ag7", "space_group": "Fm-3", "share_of_atoms": 0.234, "formation_energy_eV_per_atom": -0.117, "structure_is_from": "the Materials Project"}], "energy_above_that_mixture_meV_per_atom": 24}, "notes_on_the_results": {"notes": ["No lower state came from starting with parallel or opposed spins. The first, coarse run had moments, which died in the relaxation."]}, "run_times": {"relaxation_and_ground_state": ["The learned potential PET-MAD, first guess at the structure, which DFT may not use (12 atoms): 11 s on 4 vCPUs (AMD EPYC).", "r²SCAN single point, 7 runs (12 atoms): from 16 s (144 k-points, light settings) to 34 s (54 k-points, spin-polarised) on 4 vCPUs (AMD EPYC), summing to 2.8 min.", "r²SCAN single point, 6 runs: from 13 s (12 atoms, 120 k-points, spin-polarised, light settings) to 30 s (24 atoms, 64 k-points, spin-polarised, light settings) on 16 vCPUs (AMD EPYC), summing to 2.2 min.", "r²SCAN relaxation, 3 runs (12 atoms, 5 steps): from 25 s (378 k-points) to 32 s (160 k-points, spin-polarised) on 16 vCPUs (AMD EPYC), summing to 85 s.", "r²SCAN single point with band energies (12 atoms, 200 k-points, bands at 180 k-points): 21 s on 16 vCPUs (AMD EPYC).", "Together these used 75 vCPU-minutes."]}}